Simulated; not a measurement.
{"film": "amorphous In–Ga–Zn oxide (In:Ga:Zn = 5:1:6)", "defect": "one added H", "method": "Plane-wave PAW DFT in VASP 6.6.1, with the potentials In_d, Ga_d_GW, Zn, O and H, at 450 eV, in a periodic amorphous cell of about 72 metal atoms, made self-consistent at the one k-point (¼, ¼, ¼). Each run begins with a rough one in PBEsol, which in a charged cell gives a BRMIX warning, as it starts from neutral atoms. Every run is a single point at a structure that r²SCAN relaxed in our DFT code, in a cell that a learned potential had quenched. A defect's structure is a minimum from a search about one site. It needn't be the lowest there, nor its charge the stable one. The cell has one defect for about 100 O, and a uniform background cancels any charge. Its O are matched to the perfect film's by the least movement, which also names any vacant site, and a distance from the defect is from the nearest of that site and its H. r²SCAN and LAK are meta-GGAs, and HSE06 is a screened hybrid. A shift is a core electron's binding energy, as XPS sees it, less its element's mean in the perfect cell. An initial-state shift has no hole, and is that of the depth of r²SCAN's 1s level, for the metals too. A shift with the hole comes from the cost in total energy of taking an electron from one atom's O 1s, In 3d, Ga 2p or Zn 2p shell and out of the cell, while the valence electrons relax, without spin, and the atoms and the other core electrons are held. That cost less the 1s level's depth is set against its mean over eight O, or two atoms of that metal, drawn at random from the perfect cell, and the difference is added to the initial-state shift. A defect's cell is aligned with the perfect one on the levels of the half of the atoms that lie furthest from the defect. The atoms described are any hydroxyl's O, the nearest metal to any H on metal and, where electrons are trapped, the nearby metal or pair of metals whose spheres gain most s electrons in r²SCAN. Beside an H, those must also match the metals that hold the electrons in our DFT code. If that leaves no O or no metal, the most changed one is added, which is that within 4 Å whose 1s level the defect moves most, up or down. In, Ga and Zn count as bonded to O within 2.65, 2.35 and 2.5 Å, and to H within 2.45, 2.2 and 2.25, and H to O within 1.3.", "film's_making": "The film is modelled by 7 cubic, periodic and stoichiometric cells of 162 atoms, with no surface and no hydrogen of their own. A learned potential cooled each from a melt, at 10 K/ps from 1,900 to 700 K, at no pressure. 1 more of this film's cells was dropped for beginning to crystallise. r²SCAN relaxed the cells to zero pressure, though a cube keeps a shear stress of about 1 GPa, and aged them: it put a vacancy (neutral, and +2) or a proton at each O, or a hydride beside each metal atom, relaxed, undid that and relaxed again, and kept any form that was over 0.04 eV lower with no O–O or metal–metal bond. A wider search can still find lower ones. A sputtered or ALD film isn't made so, and its structure may differ.", "known_errors": "An initial-state shift can have the wrong sign beside a defect: in our first 450 or so defects, r²SCAN's hole added 0.4 to 1.0 eV at a hydroxyl, and took 0.3 to 1.0 eV from a metal with trapped electrons, 0.2 ± 0.1 from a hydride's metal and 0.1 ± 0.2 from an O beside a vacancy. Beside a charged defect that was alone, with no free carriers, the shifts would be roughly 0.2 eV higher for each positive charge and lower for each negative one, which can be 100% of them, and that isn't added. The few drawn atoms leave the zero of the shifts with a hole unsure by about 0.04 eV, or 8% of a shift of 0.5 eV. In five defects' cells, a cutoff of 600 eV or four k-points moved r²SCAN's shifts by at most 0.01 eV, or 2% of their mean size. Between gases, such shifts were within about 5% of those of PySCF with all electrons, though each metal had only two or three gases. No larger cell was tried, and no second code has repeated a film.", "lab_check": "Against hydroxyls' measured O 1s shifts in eight crystalline hydroxides and oxyhydroxides, r²SCAN's were 14% (0.16 eV) off on average, mostly too small, which passes our bar of 25%. LAK's and HSE06's were 12% off. In amorphous InGaZnO₄, ZnGa₂O₄ and ZnAl₂O₄, seven separations of O 1s from a metal's line, less the same in that metal's own oxide, were 92% (0.23 eV) off in r²SCAN, which misses that bar, though the sources themselves scatter by 0.1 to 0.3 eV. The shifts of metal–metal bonds in GaSe and InSe had the right sign and were 33% too small, but are too few for a test. No shift at a vacancy or a hydride was checked.", "series": "XPS shifts: added H atoms in amorphous In–Ga–Zn oxide (In:Ga:Zn = 5:1:6)", "cell": {"name": "cell 6, site 82", "atoms_with_no_defect": "In30 Ga6 Zn36 O90", "side_Å": 12.75, "film's_density_g/cm³": 6.14}, "charge": "+1", "hydrogen_is": "a hydroxyl", "atoms_within_4_Å_of_the_defect_or_described_below,_by_their_numbers_in_this_cell,_xyz_in_Å": "H 162: 0.00 0.00 0.00; O 80: -0.07 0.98 0.00; O 85: 0.22 -1.89 0.26; Zn 40: 0.04 1.48 1.94; Ga 34: 1.77 -1.70 -0.68; O 121: -1.88 -0.58 -1.67; O 132: 1.57 -0.40 -2.05; In 29: -1.72 1.50 -1.39; In 22: 1.50 1.89 -1.28; In 0: -1.60 -2.40 -0.62; O 134: 1.53 0.52 2.62; O 125: 3.03 -1.22 0.56; O 82: -1.83 1.24 2.48; O 135: -0.10 2.00 -2.76; Zn 44: -1.88 -0.80 2.86; Zn 69: 3.18 0.49 1.57; O 89: 3.11 1.83 0.15; O 146: -0.33 -1.84 3.16; Zn 55: 0.08 -3.18 1.85; O 84: -1.85 3.38 -0.24; Ga 30: 1.21 -0.98 3.53; O 157: 0.84 3.25 1.94; O 74: -3.72 1.42 -0.36", "about_this_form": ["The film doesn't go back once this defect is undone, so its changes include a lasting rearrangement."], "atoms": [{"line": "O 1s of atom 80", "is": "a hydroxyl's O", "neighbours_(and_how_many_O_each_metal_has)": "Zn at 2.01 Å (4 O), In at 2.21 Å (6 O), In at 2.22 Å (6 O); H at 0.984 Å", "from_the_defect_Å": 0.98, "in_the_perfect_film": "Ga at 1.95 Å (4 O), Zn at 1.98 Å (4 O), In at 2.14 Å (5 O), In at 2.27 Å (6 O)", "moved_from_there_Å": 0.36, "initial-state_shift_in_r²SCAN_eV": 1.11, "of_which_the_change_from_the_perfect_film_eV": 0.6, "shift_with_the_hole_eV": {"r²SCAN": 1.84, "LAK": 1.99, "HSE06": 1.86}}, {"line": "Zn 2p of atom 55", "is": "the most changed metal within 4 Å", "neighbours": "O at 1.91, 1.93, 1.95 and 2.05 Å; nearest metal Ga at 3.00 Å", "from_the_defect_Å": 3.68, "in_the_perfect_film": "O at 1.90, 1.94, 1.97 and 1.98 Å; nearest metal Ga at 3.07 Å", "moved_from_there_Å": 0.08, "initial-state_shift_in_r²SCAN_eV": -0.32, "of_which_the_change_from_the_perfect_film_eV": 0.17, "shift_with_the_hole_eV": {"r²SCAN": -0.27, "LAK": -0.33, "HSE06": -0.28}}], "other_atoms_within_4_Å": {"columns": "the atom (and its neighbours), its distance from the defect in Å, its initial-state shift in r²SCAN, and the change in that from the perfect film, in eV", "rows": ["O 85 (InGaZn) 1.92 0.07 0.36", "Zn 40 (4 O) 2.44 -0.02 0.02", "Ga 34 (4 O) 2.55 -0.01 0.01", "O 121 (In3) 2.58 -0.40 0.01", "O 132 (In2GaZn2, was InGaZn2) 2.61 0.15 -0.23", "In 29 (6 O) 2.67 0.07 -0.09", "In 22 (6 O, was 5 O) 2.73 -0.04 0.05", "In 0 (5 O) 2.95 -0.18 0.13", "O 134 (GaZn2) 3.08 -0.27 0.02", "O 125 (GaZn2) 3.32 -0.13 0.06", "O 82 (InZn3) 3.32 0.76 -0.04", "O 135 (In2Zn2) 3.41 0.45 0.12", "Zn 44 (4 O) 3.52 0.13 0.00", "Zn 69 (4 O) 3.58 -0.17 -0.13", "O 89 (In2Zn2) 3.61 -0.17 0.01", "O 146 (GaZn2) 3.67 -0.06 0.09", "O 84 (In2Zn2) 3.86 0.41 -0.06", "Ga 30 (4 O) 3.86 -0.21 0.02", "O 157 (Zn4) 3.88 0.02 -0.07", "O 74 (In4) 3.99 0.48 0.06"]}, "initial-state_shifts_in_r²SCAN_of_the_cell's_89_O_other_than_a_hydroxyl's": {"mean_change_from_the_perfect_film_of_the_12_within_4_Å_eV": 0.03, "greatest_eV": {"here": 0.87, "at_the_same_sites_in_the_perfect_film": 0.93}, "number_over_+0.8_eV": {"here": 1, "at_the_same_sites_in_the_perfect_film": 1}}, "rough_addition_to_the_shifts_beside_the_defect_if_it_were_alone,_with_no_background_or_free_carriers,_as_a_point_charge_in_the_film's_calculated_static_permittivity_eV": 0.19, "mean_seconds_for_one_hole_on_16_vCPUs,_with_the_last_two_starting_from_r²SCAN's_orbitals": {"the start in PBEsol": 193, "r²SCAN": 334, "LAK": 387, "HSE06": 2172}, "run_times": ["r²SCAN ground state, with core levels and field gradients, in VASP, 2 runs (162 to 163 atoms): 634 to 707 s each on 16 vCPUs (AMD EPYC, Intel Xeon).", "single points with a core hole in r²SCAN, then LAK, then HSE06, in VASP, 2 runs (163 atoms): 2,657 to 3,520 s each on 16 vCPUs (AMD EPYC).", "LAK ground state, with core levels and field gradients, in VASP (163 atoms): 923 s on 16 vCPUs (AMD EPYC).", "HSE06 ground state, with core levels and field gradients, in VASP (163 atoms): 3,201 s on 16 vCPUs (AMD EPYC)."]}